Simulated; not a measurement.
{"formula": "Mg2B24C", "space_group": "P-4n2", "property": "refractive index and optical absorption", "method": {"name": "r²SCAN by independent particles, moved to HSE06's gap, without excitons, local fields, phonons or spin–orbit coupling", "program": "dft", "known_error": "In our tests on 54 crystals with direct gaps over 1.2 eV, it missed the refractive index measured below the gap by 3% on average, while Abbe numbers were about a quarter too high, and absorption near the edge was often only half the measured."}, "notes": ["The onsets share the error of HSE06's gap. In our tests on 150 semiconductors to which it gave 1 to 4 eV, HSE06 missed the measured gap by 0.3 eV on average, and was up to about 1 eV too narrow in ionic ones.", "The remaining notes are on the crystal's structure and ground state.", "The gap in r²SCAN is typically 20 to 30% too narrow, by our tests."], "values": {"refractive_index_at_long_wavelengths": 2.76, "electronic_permittivity": 7.64, "refractive_index_at_589_nm": 2.88, "refractive_index_at_589_nm_by_polarisation": {"across c": 2.9, "along c": 2.86}, "birefringence_at_long_wavelengths": 0.037, "birefringence_at_589_nm": 0.041, "abbe_number": 21, "onset_of_direct_absorption_at_1_per_μm_eV": 3.56, "onset_above_band_gap_eV": 0.18, "onset_of_direct_absorption_at_10_per_μm_eV": 4.29, "direct_absorption_at_589_nm_per_μm": 0, "efficiency_of_an_ideal_solar_cell_0.5_μm_thick_by_direct_absorption_percent": 1.1}, "structure": {"cell": {"a": 8.947, "c": 5.077}, "sites": [["Mg", "2a", 0, 0, 0], ["Mg", "2c", 0, 0.5, 0.25], ["B", "8i", 0.0778, 0.2407, 0.9153], ["B", "8i", 0.0797, 0.3252, 0.5985], ["B", "8i", 0.0926, 0.7692, 0.0874], ["B", "8i", 0.0985, 0.6938, 0.4164], ["B", "8i", 0.116, 0.1283, 0.6245], ["B", "8i", 0.2354, 0.2514, 0.4149], ["C", "2b", 0, 0, 0.5]], "relaxed_in": "r²SCAN", "starting_structure": "a calculated one from the Materials Project"}, "ground_state": {"method": "r²SCAN", "program": "dft", "energy_above_hull_meV_per_atom": 0, "magnetic_order": "none"}, "notes_on_the_results": {"notes": ["Every transition is moved up by 0.56 eV, which makes the least direct gap 3.39 eV, as in HSE06. That is also its band gap.", "The transition across r²SCAN's least direct gap, at A, is allowed: its Kane energy 2|p|²/m is 1.5 eV, as a mean over polarisations (2.3 across c and 0.00 along c). That is summed over the 2 transitions within about 0.03 eV of the lowest.", "Some polarisation reaches 1 per μm at 3.47 eV, and at 4.00 eV all of them do, a spread of 0.53 eV. By axis, it is first reached at 3.47 eV across c and 4.00 eV along c.", "Up to 10 eV, the mean ε₂, smoothed, has a peak of 13 at 7.1 eV."]}, "run_times": {"this_property": ["HSE06 single point with band energies (54 atoms, 45 k-points, bands at 1 k-point): 1.9 min on 16 vCPUs (AMD EPYC).", "r²SCAN single point with independent-particle optics (54 atoms, 54 k-points, 112 empty bands): 14 min on 4 vCPUs (AMD EPYC).", "r²SCAN single point with independent-particle optics (54 atoms, 54 k-points, 1 k-point for the optics, 71 empty bands): 12 s on 16 vCPUs (AMD EPYC).", "Together these used 89 vCPU-minutes."]}}